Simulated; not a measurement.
{"formula": "Er3Al5O12", "space_group": "Ia-3d", "property": "relaxed structure and ground state", "method": {"name": "r²SCAN+D4", "program": "our DFT code", "in_general": "The crystal is relaxed with density functional theory in our DFT code, a plane-wave PAW code, using r²SCAN+D4, with spin. That is r²SCAN, a meta-GGA functional, with the D4 correction for dispersion forces. DFT starts from a learned potential's guess (PET-MAD or PET-OMat) where that lies near the starting structure, and from the starting structure too where the guess goes far. A few collinear magnetic orders are tried wherever a moment survives, and the relaxation keeps the starting symmetry unless such an order lowers it. All this is at 0 K, for perfectly ordered crystals, without zero-point energy, spin–orbit coupling or a Hubbard U. D4 adds an attraction between pairs of atoms, whose strength goes by their elements, their numbers of neighbours and their estimated charges, and a term for triples. For many elements the pairs' strength can change abruptly with the number of neighbours, which put steps of up to 40 meV per atom in the energies of their measured crystals as we scaled the cells. Such steps turned up with Be, Na, Mg, K, Ca, Cr, Mn, Fe, Co, Ni, Rb, Sr, Tc, Ru, Pd, In, Sn, Cs, Ba, Eu, Re, Os, Tl and Pb, though seldom with some of them. Smaller ones, of up to about 7 meV per atom, also turned up with some of the other elements, most often Mo and W.", "caveats": ["Holding 4f in the core leaves false steps in formation energy. Beyond La's own error against measurement, our sesquioxides in plain r²SCAN are bound too weakly by 0.4 eV for each Pr, 0.25 for Nd and 0.1 for Sm, and too strongly by up to 0.1 for Tb to Er and 0.2 for Tm.", "The steps are smaller in alloys. The energy above competing phases mostly cancels these steps. A frozen 4f shell overstates the lanthanides' contraction. In our r²SCAN tests against measured cells, insulators' volumes were typically 2% too large with Pr or Nd and 1 to 2% too small with Dy to Tm, against 0.5% too large with Y, La or Lu.", "Our PAW files hold the 4f electrons of Er in the core, as those of a trivalent ion, so its 4f moments and levels are left out unless a method treats that shell by name."]}, "notes": ["Er is calculated as trivalent, with its 4f electrons held in the core, so their moment and levels are left out. Its PAW file is pslibrary's, regenerated by Quantum ESPRESSO 7.5's atomic code with an added f projector that was set by agreement with VASP.", "Holding 4f in the core leaves false steps in formation energy. Beyond La's own error against measurement, our sesquioxides in plain r²SCAN are bound too weakly by 0.4 eV for each Pr, 0.25 for Nd and 0.1 for Sm, and too strongly by up to 0.1 for Tb to Er and 0.2 for Tm. Gd's and Lu's, with 4f in the valence, are 0.15 and 0.2 too weak on that scale. The steps are smaller in alloys. The energy above competing phases mostly cancels these steps. A frozen 4f shell overstates the lanthanides' contraction. In our r²SCAN tests against measured cells, insulators' volumes were typically 2% too large with Pr or Nd and 1 to 2% too small with Dy to Tm, against 0.5% too large with Y, La or Lu."], "structure": {"cell": {"a": 11.905}, "sites": [["Er", "24c", 0.125, 0, 0.25], ["Al", "16a", 0, 0, 0], ["Al", "24d", 0.375, 0, 0.25], ["O", "96h", 0.0301, 0.0519, 0.6493]], "relaxed_in": "r²SCAN+D4", "starting_structure": "a measured one from the Crystallography Open Database", "before_relaxation": {"space_group": "Ia-3d", "cell": {"a": 11.983}, "sites": [["Er", "24c", 0.125, 0, 0.25], ["Al", "16a", 0, 0, 0], ["Al", "24d", 0.375, 0, 0.25], ["O", "96h", 0.0303, 0.051, 0.649]]}}, "values": {"volume_Å3_per_atom": 10.55, "density_g_per_cm3": 6.52, "band_gap_eV": 5.33, "least_direct_gap_eV": 5.33, "magnetic_order_without_4f_moments": "none"}, "measured": ["Measured at 295 K: a = 11.983 Å (Dobrzycki et al., Inorganic Chemistry, 2004; COD 4312132). The relaxed volume is 1.9% smaller. In the measured cell, the relaxed fractional coordinates put every atom within 0.02 Å of its measured place."], "notes_on_the_results": {"notes": ["Relaxed Er₃Al₅O₁₂: space group Ia-3d, 80 atoms in the primitive cell, 10.55 Å³ per atom, 6.52 g/cm³", "Neighbours: Er has 8 O (4 at 2.29 and 4 at 2.40 Å). Al1 has 6 O at 1.92 Å [AlO₆ octahedron, angles 86 to 94°]. Al2 has 4 O at 1.76 Å [AlO₄ tetrahedron, angles 100 to 114°]. O has 2 Al at 1.76 and 1.92 Å (130° apart) and 2 Er at 2.29 and 2.40 Å. The shortest Er–Al distance is 2.98 Å, Al–Al 3.33 Å and Er–Er 3.65 Å.", "Formation energy: −3.665 eV per atom, from hcp Er (space group P6_3/mmc; taken without spin, though weak 5d moments would lower it by about 20 meV per atom), fcc Al (space group Fm-3m) and O₂ molecules.", "Magnetism: no moments survive from a start with parallel spins. Er's 4f moment is left out, since its 4f electrons are held in the core.", "Band gap (r²SCAN+D4): 5.33 eV, direct, at Γ."]}, "run_times": {"this_calculation": ["The learned potential PET-OMat, first guess at the structure, which DFT may not use (80 atoms): 11 s on 4 vCPUs (Intel Xeon).", "Our DFT code, r²SCAN+D4 single point, 2 runs (80 atoms): 11 s (4×4×4 k-mesh) and 21 s (3×3×3 k-mesh, spin-polarised) on 16 vCPUs.", "Our DFT code, r²SCAN+D4 relaxation (80 atoms, 3×3×3 k-mesh, 5 steps): 18 s on 16 vCPUs (Intel Xeon).", "Our DFT code, r²SCAN+D4 single point with band energies, 3 runs (80 atoms, 3×3×3 k-mesh): from 10 s to 15 s (both of those: bands at 8 k-points) on 16 vCPUs, summing to 36 s.", "Together these used 24 vCPU-minutes."]}}